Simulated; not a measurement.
{"formula": "CaScS2F", "space_group": "P4/nmm", "property": "orbital make-up of the electronic states", "method": {"name": "r²SCAN, with Löwdin's projections of the states", "program": "our DFT code", "known_error": "In our tests on 61 crystals, our DFT code and VASP agreed within 0.05 eV on a centre and 1 point on a share nine times in ten, but another choice of orbitals often changes a share by 10 to 60% of itself, and typically moves a centre by 0.1 eV, or by 0.3 for an early metal's d and 0.7 for a metal's p."}, "notes": ["Our DFT code projects the states on free atoms' orbitals, made orthogonal by Löwdin's method, and our own script averages over energy, so counts and shares are approximate.", "A shell's centre is the mean energy of the middle 80% of its filled states, over all its element's atoms, and its marks are the means around their 10% and 90% points. Its count includes its share of the bonds, so a formally empty shell has one too.", "What a shell has below the lowest energy that is counted, as in the 2s bands of N, O and F, is left out, so its count can be short.", "Energies are from the valence-band top, and states are counted down to −12 eV. A shell may have gaps between its marks, so its centre is a mean and needn't be a level. Weight in a distant band can pull a mark far out, and the centre too.", "The shares of the highest filled and the lowest empty state are means over any states that are degenerate with them. Those within 0.3 eV can differ, since a flatter band nearby can outweigh that state.", "The rest of the states lies in shells that aren't named, such as most elements' outer s, or in no orbital, as between the atoms. Most metals' empty p shells aren't projected on, so their neighbours' counts and shares take in part of that weight.", "The empty d shell of Ca is projected on for the shares, and not for the counts.", "The d shells of Ca and Sc are wide enough to take in part of the neighbours' states, so their weight in the filled states can be too high."], "caution": "The crystal's structure or ground state is in some doubt; see the notes after the results.", "structure": {"origin_choice": 2, "cell": {"a": 3.747, "c": 13.193}, "sites": [["Ca", "2c", 0.25, 0.25, 0.1031], ["Sc", "2c", 0.25, 0.25, 0.6191], ["S", "2c", 0.25, 0.25, 0.4098], ["S", "2c", 0.25, 0.25, 0.7957], ["F", "2a", 0.75, 0.25, 0]], "relaxed_in": "r²SCAN", "starting_structure": "a calculated one from the Alexandria database"}, "values": {"filled_shells": {"Sc 3d": {"electrons_per_atom": 1.5, "centre_eV": -2.41, "lower_mark_eV": -5.2, "upper_mark_eV": -0.7}, "S 3p": {"electrons_per_atom": 5.0, "centre_eV": -1.99, "lower_mark_eV": -4.1, "upper_mark_eV": -0.4}, "F 2p": {"electrons_per_atom": 5.8, "centre_eV": -4.27, "lower_mark_eV": -5.1, "upper_mark_eV": -3.2}}, "shares_within_0.3_eV_of_the_valence_band_top_percent": {"S 3p": 84, "Sc 3d": 9, "Ca 3d": 5, "F 2p": 1, "the rest": 1}, "shares_within_0.3_eV_of_the_conduction_band_bottom_percent": {"Sc 3d": 91, "S 3p": 3, "the rest": 5}, "shares_of_the_highest_filled_state_percent": {"S 3p": 83, "Sc 3d": 10, "Ca 3d": 7, "F 2p": 1}, "shares_of_the_lowest_empty_state_percent": {"Sc 3d": 94, "the rest": 6}}, "ground_state": {"method": "r²SCAN", "program": "our DFT code", "energy_above_hull_meV_per_atom": 70, "magnetic_order": "none"}, "notes_on_the_results": {"notes": ["The remaining notes are on the crystal's structure and ground state.", "In r²SCAN, a gap as narrow as this crystal's is often half the real one, or less."]}, "run_times": {"this_property": ["Our DFT code, r²SCAN single point with density of states, 2 runs (10 atoms, 192 k-points, 1,125-point k-mesh for the density of states): 10 s each on 16 vCPUs (AMD EPYC).", "Of these, the runs added for the analysis of the shells (methods run: r²SCAN) used 2.7 vCPU-minutes.", "Of these, the runs added for the analysis of the band edges (methods run: r²SCAN) used 2.7 vCPU-minutes.", "A calculation may also rest on runs that weren't added for it."]}}